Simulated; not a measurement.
{"formula": "Mg3PdIn3Ge2", "space_group": "P-62m", "property": "electric field gradients and quadrupole couplings", "method": {"name": "r²SCAN", "program": "our DFT code", "known_error": "In our tests on 74 crystals, 83 quadrupole couplings of various elements lay typically 10% from the measured ones, and within 25% four times in five, though small ones can be far off."}, "notes": ["The gradients are for atoms at rest. Vzz is the tensor's principal value of largest size. A coupling is the size of eQVzz/h, for the isotope's tabulated quadrupole moment Q (Stone, IAEA, INDC(NDS)-0833, 2021).", "Spin–orbit coupling is left out, which can move the gradients at and beside In. In our tests it moved some heavy elements' by next to nothing, and Bi's in Bi₂Se₃ by over half.", "The gradient at Pd is what is left of large parts that cancel. In our repeats of gradients over 0.3 × 10²¹ V/m² that passed our other checks, our DFT code's and VASP's sizes differed by over a quarter at 3 of 36 sites of Pd and 12 of 55 of Pt."], "caution": "Some of these results are doubtful; see the notes after them.", "values": {"sites": {"Mg": {"Vzz_1e21_V_per_m2": -0.67, "asymmetry": 0.14, "isotope": "25Mg", "quadrupole_coupling_size_MHz": 3.25, "highest_NQR_line_MHz": 0.97}, "Pd": {"Vzz_1e21_V_per_m2": 4.88, "asymmetry": 0.0, "isotope": "105Pd", "quadrupole_coupling_size_MHz": 77.9, "highest_NQR_line_MHz": 23.4}, "In": {"Vzz_1e21_V_per_m2": 4.72, "asymmetry": 0.91, "Vzz_axis": "at right angles to c", "isotope": "115In", "quadrupole_coupling_size_MHz": 88.1, "highest_NQR_line_MHz": 13.6}, "Ge": {"Vzz_1e21_V_per_m2": -4.77, "asymmetry": 0.0, "isotope": "73Ge", "quadrupole_coupling_size_MHz": 22.6, "highest_NQR_line_MHz": 3.77}}}, "structure": {"cell": {"a": 7.21, "c": 4.101}, "sites": [["Mg", "3f", 0.3927, 0, 0], ["Pd", "1a", 0, 0, 0], ["In", "3g", 0.7441, 0, 0.5], ["Ge", "2d", "1/3", "2/3", 0.5]], "relaxed_in": "r²SCAN", "starting_structure": "a guess, made by putting other elements into a known structure and scaling its cell"}, "ground_state": {"method": "r²SCAN", "program": "our DFT code", "energy_above_hull_meV_per_atom": 101, "magnetic_order": "none"}, "notes_on_the_results": {"notes": ["By Löwdin's projections, In's p orbital along the axis of Vzz holds 0.74 electrons, and the two across it 0.85 each on average. These counts move charge from anions to cations, so they compare only between sites with like neighbours, and to about 0.03 electron. In our tests an imbalance of under 0.2 electron followed the gradient poorly.", "At Mg, Pd and Ge, a coarser mesh of k-points may change the gradient by up to a quarter, or by 0.04 × 10²¹ V/m² where it is small.", "Where the asymmetry is near 1, Vzz's sign and axis say little."]}, "run_times": {"this_property": ["Our DFT code, r²SCAN single point with electric field gradients (9 atoms, 2,880 k-points): 20 s on 16 vCPUs (AMD EPYC).", "Our DFT code, r²SCAN single point with electric field gradients (9 atoms, 1,296 k-points): 38 s on 4 vCPUs (AMD EPYC).", "Our DFT code, r²SCAN single point (9 atoms, 588 k-points): 33 s on 4 vCPUs (Intel Xeon).", "Together these used 10 vCPU-minutes."]}}